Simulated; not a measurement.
{"material": "amorphous B₃₉Si₃₇Ge₂₄ oxide", "family": "silicate glasses and oxynitrides", "design": {"base": "Si", "second": "B", "second_percent": 39, "third": "Ge", "third_percent": 24, "fourth": null, "fourth_percent": 0, "nitrogen": 0}, "nominal_atomic_percent": {"B": 13.9, "Ge": 8.56, "O": 64.35, "Si": 13.19}, "method": "The learned potential PET-MAD-S 1.6 cooled 6 melts of about 100 atoms (starting temperature 4000 to 4500 K) at 110 to 120 K/ps, with its pressure corrected to DFT's, to 45% of their starting temperature, and then to 300 K in a few ps. r²SCAN+rVV10 then relaxed each glass's atoms and volume at 0 K. Springs kept the hot anions from pairing. So fast a quench leaves more disorder than a real glass has, and the composition may really crystallise or unmix. VASP then calculated the cells in r²SCAN+rVV10 at one k-point, without spin. A cell counts as relaxed if no force is over 0.15 eV/Å. A learned potential proposes how the ions follow a strain or a field, and directions in which it slides are pinned. That can leave one cell's modulus a fifth too high. The moduli are Voigt's averages, an upper bound. Neighbours are counted within 1.32 times the cation's usual distance to its three nearest anions, and their means are over the cations. The mean bond length averages each kind of bond's median. The formation energy is from the elements' crystals and molecules, whose runs had their own cutoff and k-meshes, with no correction. The electrons' responses are plain r²SCAN's. The spectrum is of independent electrons on a finer mesh, with the empty bands raised by HSE06's shift. Tauc's line is fitted where α is 30,000 to 200,000 per cm, and no gap is given where it ends well below the cells' lowest transitions. The index is at 633 nm, from ε∞ in a finite field, with that spectrum's dispersion.", "check_against_measurements": {"summary": "Against measurements on dense films and bulk glasses of oxides and oxynitrides, this method's mean error, and its root-mean-square error in a change, were: density 1% low and 5% (45 cases); Young's modulus 18% low and 21% (29 cases); index 1% high and 3% (34 cases); dielectric constant κ 3% low and 37% (76 cases); Tauc gap 13% low and 23% (31 cases, and 1 with no value). Over amorphous materials of all sorts, they were 1% high and 2% for 50 bond lengths, and 1% high and 13% for 53 coordination numbers. No formation energy or thermal conductivity was compared.", "properties": {"density": {"bar": "met", "least_change_taken_as_resolved": "12%"}, "Young's modulus": {"bar": "missed, with an error in a change of 21% (23% among films), against a bar of 11% and 64% for predicting no change", "least_change_taken_as_resolved": "26%"}, "refractive index": {"bar": "missed, with an error in a change of 4.1% among films, against a bar of 3.5% and 19% for predicting no change", "least_change_taken_as_resolved": "7%"}, "dielectric constant κ": {"bar": "missed, with an error in a change of 37% (45% among films), against a bar of 15% and 90% for predicting no change", "least_change_taken_as_resolved": "57%"}, "Tauc gap": {"bar": "missed, with an error in a change of 23%, against a bar of 9% and 39% for predicting no change", "least_change_taken_as_resolved": "26%"}, "mean bond length": {"bar": "missed, with an error in a change of 2.7% among films, against a bar of 2% and 22% for predicting no change", "least_change_taken_as_resolved": "4%"}, "mean coordination number": {"bar": "missed, with an error in a change of 13% (15% among films), against a bar of 10% and 69% for predicting no change", "least_change_taken_as_resolved": "17%"}}}, "density_g_per_cm3": {"mean": 2.542, "standard_error": 0.06, "cells": 6}, "youngs_modulus_gpa": {"mean": 43.066, "standard_error": 3.556, "cells": 6}, "refractive_index": {"mean": 1.512, "standard_error": 0.015, "cells": 4}, "static_dielectric_constant": {"mean": 4.114, "standard_error": 0.125, "cells": 4}, "mean_coordination": {"mean": 3.609, "standard_error": 0.006, "cells": 6}, "mean_bond_length_angstrom": {"mean": 1.573, "standard_error": 0.001, "cells": 6}, "formation_energy_ev_per_atom": {"mean": -2.49, "standard_error": 0.006, "cells": 6}, "reuss_lower_bound_on_youngs_modulus_gpa": 31.028, "neighbours": {"B": {"O": {"number": 2.988, "median_distance_angstrom": 1.369}}, "Ge": {"O": {"number": 4.019, "median_distance_angstrom": 1.745}}, "O": {"B": {"number": 0.647, "median_distance_angstrom": 1.369}, "Ge": {"number": 0.539, "median_distance_angstrom": 1.745}, "Si": {"number": 0.814, "median_distance_angstrom": 1.622}}, "Si": {"O": {"number": 4.0, "median_distance_angstrom": 1.622}}}, "spectrum": {"note": "Near and below the gap it includes the defect states that so fast a quench leaves.", "photon_energy_ev": [5.0, 5.5, 6.0, 6.5, 7.0, 7.5, 8.0, 8.5, 9.0], "epsilon_2": [0.0, 0.0, 0.0, 0.007, 0.101, 0.299, 0.475, 0.656, 0.736]}, "notes_on_the_results": {"remarks": ["HSE06's highest filled and lowest empty levels at Γ, which may be a defect's, lie 6.30, 6.34, 6.41, 6.57 eV apart in the cells. It puts the six levels on each side of the gap 1.39 eV further apart, on average, than r²SCAN does.", "Tauc's line is fitted to the cells' mean r²SCAN spectrum of independent electrons, raised by that much, where α is 30,000 to 200,000 cm⁻¹. α first reaches 10,000 cm⁻¹ at 6.80 eV and 100,000 cm⁻¹ at 7.90 eV.", "The cells' own indices are 1.537, 1.515, 1.526, 1.467, and those cells' mean density is 2.547 g/cm³."]}, "run_times": ["melt and quench on the learned potential PET-MAD-S 1.6 (with VASP's single points, to correct its pressure), 6 runs (98 to 101 atoms): 5,692 to 11,571 s each on 4 vCPUs (AMD EPYC).", "r²SCAN+rVV10 relaxation in VASP, 6 runs (98 to 101 atoms): 492 to 1,719 s each on 16 vCPUs (AMD EPYC, Intel Xeon).", "r²SCAN response to a field in VASP, 4 runs (98 to 101 atoms): 1,058 to 2,258 s each on 16 vCPUs (AMD EPYC, Intel Xeon).", "r²SCAN response to a field in VASP (again, by damped steps, as the Born charges had missed their sum rule), 3 runs (98 to 101 atoms): 1,181 to 1,934 s each on 16 vCPUs (AMD EPYC, Intel Xeon).", "r²SCAN+rVV10 force constants in VASP, 4 runs (98 to 101 atoms): 1,008 to 1,991 s each on 16 vCPUs (AMD EPYC, Intel Xeon).", "r²SCAN+rVV10 elastic constants in VASP, 6 runs (98 to 101 atoms): 1,295 to 2,770 s each on 16 vCPUs (AMD EPYC).", "HSE06 levels in VASP, 4 runs (98 to 101 atoms): 172 to 244 s each on 16 vCPUs (AMD EPYC, Intel Xeon).", "r²SCAN optical spectrum in VASP, 4 runs (98 to 101 atoms): 447 to 547 s each on 16 vCPUs (AMD EPYC, Intel Xeon)."]}